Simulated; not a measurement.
{"material": "amorphous SiO₂/largely crystalline HfO₂ with an oxide layer of 75% Ti and 25% Dy", "family": "dipole layers between amorphous silica and largely crystalline hafnia", "design": {"dopant": "Dy", "codopant": "Ti", "share": 75}, "added_cations_1e14_per_cm2": {"Dy": 1.81, "Ti": 5.44}, "method": "Learned potentials made this structure. NEP89 quenched the two films, and PET-MAD relaxed them, and then, with every mass set to 25 u, melted the middle of the stack at 5000 K, held it at 3200 K for 4.5 ps, cooled it to 1400 K in 9 ps and then to 100 K, and relaxed it. r²SCAN in our DFT code at 500 eV (PAW, Γ point, dipole correction) then relaxed it for up to 12 steps, towards 0.12 eV/Å. Atoms tagged 0 stayed where the potentials put them, and those tagged 2 moved as one body. The undoped stacks' and crystalline oxides' values were calculated beforehand in our DFT code, with the same PAW files. A threshold shift is the vacuum step of a blank, which is the same stack with a layer of HfO₂, less this stack's. The learned potential is poor for open 4f shells, so it melted Y in place of Dy, and only the DFT relaxation tells the two apart. There Dy is trivalent, with its 4f electrons held in the core, so their levels are left out of the gap.", "check_against_measurements": "This method missed its check: for six elements, differences between mean shifts were 0.32 V off, where 0.25 was allowed and predicting no change gives 0.44. That supports a large change's direction, and not its size. The other quantities are unchecked. Measured with Dy alone, in other stacks: about −0.25 V from a 1 nm cap, of which an unknown share reached the interface (Van Elshocht et al., Journal of Vacuum Science and Technology B 27, 209, 2009). Measured with Ti alone, in other stacks: about +0.25 V for 1 nm of its oxide (Maeng et al., Applied Physics Letters 96, 082905, 2010).", "limits": "There is no silicon channel, gate metal or fixed charge, and the layer was put at the interface by hand. The potentials have no explicit long-range electrostatics. PET-MAD's energies favour large dipoles more than r²SCAN's do, so it probably exaggerates differences between layers. The slab's free faces can set its gap. The melt's height is fixed by an assumed volume for each oxide, which the added thickness mostly repeats.", "note": "This is one small glass. Its step scatters from glass to glass by 0.6 to 1.2 V, depending on the layer, so only the mean of many is a prediction. A state's shares are as our DFT code divides it among the atoms, and another division would give other shares.", "caution": "Some of these results are doubtful; see the notes after them.", "zero_of_the_shifts": "The blank only adds HfO₂ to HfO₂, which should shift nothing, yet its vacuum step lies 0.26 ± 0.05 V from that of the stack with no layer, for an unknown cause. So the zero of these shifts is unsure by about that much, and those from the blank were mostly more negative than the measured ones. This layer's mean shift is negative from the blank and positive from the stack with no layer, so the calculation doesn't show which way it moves a threshold.", "threshold_shift_of_all_cells_V": {"mean": -0.011, "standard_error": 0.064, "cells": 127, "mean_from_the_stack_with_no_layer": 0.257}, "r2SCAN": {"vacuum_step_hafnia_less_silica_eV": -1.247, "slab_gap_eV": 3.135, "highest_filled_state_shares": {"O": 0.95, "Si": 0.0, "Hf": 0.03, "Ti": 0.01, "Dy": 0.0}, "lowest_empty_state_shares": {"O": 0.21, "Si": 0.0, "Hf": 0.02, "Ti": 0.76, "Dy": 0.0}, "threshold_shift_V": -0.297, "largest_force_left_eV_per_angstrom": 0.12, "dopants": {"Dy": {"effective_coordination_number": 6.14, "oxygen_bond_angstrom": 2.278, "share_of_its_oxygens_on_Si": 0.08, "share_of_its_oxygens_on_Hf": 0.75}, "Ti": {"effective_coordination_number": 4.45, "oxygen_bond_angstrom": 1.88, "share_of_its_oxygens_on_Si": 0.35, "share_of_its_oxygens_on_Hf": 0.62}}, "Si_O_Si_bridges": 41, "oxygens_on_one_Si": 14, "O_O_bonds": 0}, "structure_from_the_learned_potentials": {"cell_angstrom": [10.5, 10.5, 29.0], "elements": "O Si Si Si O O O Si O O O O O O O Si O O Si Si O O Si O O Si O O Si O Si O Si O Si O O O Si O O O O O Si Si O O O Si O O O O Si O O Si O O O O O Si O Si O Si Si Si O O O O O Hf O Hf O O Hf Hf Hf Hf Hf O O O Hf O O O O Hf O Hf O O O O O O O O O O O O O Hf O Hf Hf O Hf Hf O O O O Hf Hf O O O Hf O O Hf O Hf Hf Hf O O O Hf O O O O Hf O O O Ti O O O O O O O Ti Ti O O O O Dy Ti Dy Ti O Ti O O", "tags": "11101010011010101100010010001110100001111110111101101010100001010011101011112111111121212122222122121222122212212221111121112221112222112212212111111111111111111111111", "positions_angstrom": [[0.26, 5.926, 10.788], [6.25, 8.559, 10.41], [0.503, 5.59, 12.35], [6.634, 8.382, 7.466], [5.224, 8.487, 17.88], [3.826, 2.789, 8.78], [7.452, 9.028, 11.369], [9.465, 2.589, 8.233], [0.504, 2.255, 7.769], [9.446, 6.777, 15.792], [9.848, 8.231, 10.77], [0.215, 10.23, 7.727], [4.936, 9.004, 11.215], [9.564, 5.928, 6.046], [3.884, 0.487, 10.31], [0.152, 10.073, 6.091], [5.733, 2.914, 13.01], [9.83, 4.954, 13.301], [8.408, 1.641, 5.797], [4.251, 2.934, 7.241], [5.741, 6.997, 7.467], [3.84, 0.409, 12.94], [5.97, 5.375, 7.388], [7.142, 5.053, 6.325], [5.997, 6.961, 10.309], [5.689, 0.572, 6.059], [8.088, 7.968, 6.922], [10.138, 7.206, 8.356], [9.17, 1.749, 11.209], [1.59, 2.7, 20.186], [6.881, 5.626, 10.156], [8.391, 1.663, 7.431], [3.154, 1.878, 9.972], [6.766, 9.087, 8.908], [2.854, 0.858, 6.104], [1.548, 0.157, 5.432], [4.211, 0.313, 5.389], [1.581, 1.346, 9.835], [9.792, 6.874, 9.905], [6.246, 7.697, 15.317], [5.968, 5.323, 14.142], [7.674, 1.594, 11.856], [3.197, 2.789, 11.26], [4.683, 4.481, 6.941], [9.6, 10.075, 14.548], [3.732, 10.007, 11.611], [6.284, 0.66, 14.067], [9.18, 2.515, 9.806], [3.076, 2.492, 6.179], [5.977, 6.126, 15.556], [1.693, 4.561, 12.279], [6.43, 4.784, 8.824], [8.374, 6.139, 9.914], [9.149, 4.119, 7.837], [6.982, 1.857, 13.277], [2.651, 0.53, 7.714], [2.371, 9.137, 11.937], [9.586, 7.378, 6.823], [9.504, 0.503, 5.398], [8.792, 3.213, 5.398], [6.974, 1.133, 5.208], [6.803, 4.806, 11.559], [6.045, 9.573, 6.553], [5.721, 4.561, 12.741], [5.433, 1.809, 7.095], [8.686, 4.574, 6.343], [9.58, 0.222, 10.887], [9.006, 9.36, 11.524], [3.088, 3.858, 12.43], [1.196, 0.878, 8.348], [10.082, 2.521, 12.269], [10.424, 8.464, 5.926], [8.4, 2.713, 20.148], [3.212, 0.337, 18.401], [3.25, 6.106, 18.962], [8.504, 6.685, 17.599], [10.292, 1.325, 21.977], [3.14, 4.162, 19.722], [4.97, 7.754, 20.156], [8.868, 4.961, 18.79], [6.694, 1.371, 19.539], [10.373, 3.586, 19.513], [6.178, 9.454, 16.223], [6.756, 8.711, 19.529], [6.792, 5.104, 23.365], [6.319, 0.616, 17.623], [5.043, 9.056, 23.73], [5.098, 4.973, 19.663], [5.043, 7.688, 22.26], [0.963, 3.485, 14.85], [3.287, 3.853, 21.78], [6.791, 6.572, 21.971], [10.295, 3.853, 21.783], [10.291, 5.102, 23.368], [3.289, 1.324, 21.974], [7.44, 3.285, 16.308], [5.039, 3.807, 23.73], [1.544, 9.052, 23.731], [8.24, 10.458, 19.368], [10.29, 6.572, 21.975], [5.457, 10.28, 19.915], [1.544, 3.806, 23.742], [1.541, 0.995, 23.792], [8.541, 0.999, 23.791], [4.753, 5.973, 16.628], [8.538, 6.25, 23.789], [6.798, 3.851, 21.782], [5.042, 0.997, 23.784], [6.609, 3.176, 18.255], [5.042, 2.438, 22.259], [6.799, 9.101, 21.776], [4.407, 1.691, 17.434], [1.541, 7.687, 22.257], [1.54, 6.249, 23.789], [8.542, 7.689, 22.257], [1.544, 6.667, 18.1], [8.616, 1.883, 17.129], [7.764, 8.673, 17.627], [7.928, 2.717, 14.282], [10.469, 10.274, 17.656], [10.292, 10.349, 23.363], [3.54, 9.169, 19.484], [2.565, 8.355, 17.723], [5.036, 2.432, 20.123], [3.293, 6.573, 21.975], [6.794, 10.353, 23.361], [10.294, 9.102, 21.776], [1.174, 5.098, 19.456], [7.026, 4.488, 19.707], [8.492, 7.868, 20.198], [1.541, 2.44, 22.266], [8.544, 2.442, 22.264], [3.291, 10.349, 23.361], [8.547, 3.807, 23.741], [5.511, 2.642, 15.878], [1.702, 8.189, 20.08], [3.29, 5.102, 23.366], [6.795, 1.324, 21.972], [4.466, 0.043, 15.938], [5.043, 6.249, 23.792], [8.545, 9.056, 23.733], [4.368, 1.596, 14.392], [3.291, 9.101, 21.775], [3.309, 3.404, 17.863], [10.236, 7.399, 18.25], [9.922, 2.888, 14.07], [3.313, 3.191, 13.858], [1.372, 5.41, 16.491], [7.192, 5.384, 16.403], [0.935, 6.783, 13.403], [2.92, 8.556, 14.727], [10.032, 1.129, 14.535], [2.788, 1.766, 16.027], [1.711, 8.494, 13.563], [8.748, 0.144, 17.43], [0.53, 9.354, 14.895], [8.347, 9.966, 15.606], [9.245, 9.41, 13.123], [9.279, 4.126, 15.688], [10.22, 9.099, 19.61], [10.388, 5.452, 15.144], [2.157, 9.997, 16.407], [1.779, 3.396, 16.542], [0.544, 2.959, 17.686], [4.932, 6.531, 18.392], [4.269, 4.963, 12.192], [6.806, 6.477, 18.817]]}, "structure_after_r2SCAN": {"cell_angstrom": [10.5, 10.5, 29.0], "elements": "O Si Si Si O O O Si O O O O O O O Si O O Si Si O O Si O O Si O O Si O Si O Si O Si O O O Si O O O O O Si Si O O O Si O O O O Si O O Si O O O O O Si O Si O Si Si Si O O O O O Hf O Hf O O Hf Hf Hf Hf Hf O O O Hf O O O O Hf O Hf O O O O O O O O O O O O O Hf O Hf Hf O Hf Hf O O O O Hf Hf O O O Hf O O Hf O Hf Hf Hf O O O Hf O O O O Hf O O O Ti O O O O O O O Ti Ti O O O O Dy Ti Dy Ti O Ti O O", "tags": "11101010011010101100010010001110100001111110111101101010100001010011101011112111111121212122222122121222122212212221111121112221112222112212212111111111111111111111111", "positions_angstrom": [[0.518, 5.829, 10.643], [6.453, 8.526, 10.434], [0.848, 5.502, 12.188], [6.634, 8.382, 7.466], [5.784, 8.542, 17.716], [3.826, 2.789, 8.78], [7.709, 9.013, 11.315], [9.465, 2.589, 8.233], [0.504, 2.255, 7.769], [9.95, 6.776, 15.603], [10.059, 8.086, 10.83], [0.215, 10.23, 7.727], [5.169, 9.001, 11.252], [9.564, 5.928, 6.046], [3.979, 0.4, 10.215], [0.152, 10.073, 6.091], [6.143, 2.815, 13.019], [10.208, 4.838, 13.142], [8.408, 1.641, 5.797], [4.251, 2.934, 7.241], [5.741, 6.997, 7.467], [4.154, 0.419, 12.899], [5.97, 5.375, 7.388], [7.142, 5.053, 6.325], [6.239, 6.92, 10.387], [5.689, 0.572, 6.059], [8.088, 7.968, 6.922], [10.138, 7.206, 8.356], [9.432, 1.646, 11.126], [2.186, 2.786, 20.0], [7.054, 5.556, 10.128], [8.391, 1.663, 7.431], [3.241, 1.811, 9.952], [6.766, 9.087, 8.908], [2.854, 0.858, 6.104], [1.548, 0.157, 5.432], [4.211, 0.313, 5.389], [1.651, 1.35, 9.829], [9.949, 6.783, 9.889], [6.766, 7.758, 15.123], [6.402, 5.293, 14.032], [7.991, 1.4, 11.853], [3.471, 2.624, 11.293], [4.683, 4.481, 6.941], [10.088, 10.129, 14.408], [3.962, 10.011, 11.583], [6.662, 0.536, 14.09], [9.233, 2.526, 9.808], [3.076, 2.492, 6.179], [6.494, 6.191, 15.394], [2.086, 4.539, 12.08], [6.43, 4.784, 8.824], [8.557, 6.017, 9.876], [9.149, 4.119, 7.837], [7.372, 1.723, 13.282], [2.651, 0.53, 7.714], [2.605, 9.148, 11.904], [9.586, 7.378, 6.823], [9.504, 0.503, 5.398], [8.792, 3.213, 5.398], [6.974, 1.133, 5.208], [7.13, 4.655, 11.476], [6.045, 9.573, 6.553], [6.093, 4.454, 12.691], [5.433, 1.809, 7.095], [8.686, 4.574, 6.343], [9.812, 0.145, 10.628], [9.269, 9.342, 11.42], [3.446, 3.798, 12.362], [1.196, 0.878, 8.348], [10.404, 2.359, 12.172], [10.424, 8.464, 5.926], [9.011, 2.806, 19.969], [3.661, 0.371, 18.312], [3.838, 6.193, 18.788], [9.078, 6.785, 17.436], [10.905, 1.42, 21.788], [3.74, 4.252, 19.537], [5.572, 7.831, 19.987], [9.485, 5.082, 18.634], [7.292, 1.463, 19.339], [10.96, 3.669, 19.343], [6.69, 9.553, 16.003], [7.343, 8.805, 19.346], [7.405, 5.198, 23.176], [6.845, 0.693, 17.443], [5.656, 9.15, 23.54], [5.696, 5.062, 19.49], [5.656, 7.782, 22.07], [1.407, 3.526, 14.698], [3.9, 3.948, 21.59], [7.405, 6.666, 21.782], [10.908, 3.948, 21.593], [10.904, 5.197, 23.179], [3.903, 1.419, 21.785], [7.889, 3.336, 16.186], [5.652, 3.901, 23.541], [2.157, 9.147, 23.542], [8.819, 10.535, 19.189], [10.904, 6.667, 21.786], [6.049, 10.368, 19.718], [2.157, 3.9, 23.553], [2.154, 1.09, 23.603], [9.155, 1.094, 23.602], [5.273, 6.054, 16.464], [9.151, 6.345, 23.6], [7.412, 3.946, 21.593], [5.656, 1.092, 23.595], [7.216, 3.306, 18.126], [5.655, 2.532, 22.069], [7.412, 9.196, 21.587], [4.872, 1.682, 17.374], [2.154, 7.782, 22.067], [2.154, 6.344, 23.6], [9.155, 7.784, 22.068], [2.111, 6.708, 17.913], [9.126, 1.958, 17.023], [8.312, 8.757, 17.433], [8.386, 2.556, 14.226], [11.031, 10.359, 17.466], [10.905, 10.444, 23.173], [4.104, 9.203, 19.309], [3.12, 8.404, 17.554], [5.603, 2.492, 19.904], [3.906, 6.668, 21.786], [7.407, 10.447, 23.172], [10.907, 9.196, 21.586], [1.766, 5.177, 19.276], [7.638, 4.617, 19.552], [9.107, 7.957, 19.992], [2.154, 2.535, 22.076], [9.157, 2.536, 22.074], [3.904, 10.443, 23.172], [9.16, 3.902, 23.551], [5.964, 2.641, 15.785], [2.283, 8.236, 19.911], [3.904, 5.196, 23.177], [7.408, 1.418, 21.782], [4.883, 0.041, 15.879], [5.656, 6.344, 23.603], [9.158, 9.15, 23.543], [4.745, 1.596, 14.35], [3.904, 9.195, 21.585], [3.847, 3.456, 17.694], [10.834, 7.522, 18.0], [10.348, 2.859, 13.964], [3.715, 3.23, 13.826], [1.876, 5.459, 16.306], [7.709, 5.458, 16.241], [1.293, 6.666, 13.281], [3.319, 8.465, 14.622], [10.666, 1.133, 14.505], [3.242, 1.767, 15.927], [2.074, 8.39, 13.495], [9.297, 0.221, 17.265], [0.929, 9.272, 14.764], [8.833, 10.074, 15.448], [9.618, 9.57, 12.98], [9.722, 4.123, 15.511], [10.825, 9.189, 19.414], [10.875, 5.443, 14.965], [2.605, 10.01, 16.26], [2.304, 3.445, 16.352], [1.088, 3.031, 17.51], [5.521, 6.606, 18.22], [4.658, 4.848, 12.091], [7.398, 6.567, 18.652]]}, "notes_on_the_results": {"known_limit": "Where our DFT code holds a lanthanide's 4f shell in the core, it uses pslibrary's PAW files with an added f projector. That projector was set by agreement with VASP, so a repeat in VASP isn't wholly independent. "}, "run_times": ["melt and quench of 2 cells with the learned potential PET-MAD, 64 runs (167 atoms): 2,048 to 5,146 s each on 4 vCPUs (AMD EPYC, Intel Xeon).", "r²SCAN relaxation in our DFT code, 127 runs (167 atoms): 100 to 1,174 s each on 16 vCPUs (AMD EPYC, Intel Xeon).", "HSE06 single point in our DFT code, 4 runs (167 atoms): 507 to 1,115 s each on 16 vCPUs (AMD EPYC, Intel Xeon)."]}